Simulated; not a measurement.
{"formula": "C32H28Cu2N4O12", "space_group": "P-1", "property": "orbital make-up of the electronic states", "method": {"name": "r²SCAN+rVV10, with Löwdin's projections of the states", "program": "our DFT code", "known_error": "In our tests on 61 crystals, our DFT code and VASP agreed within 0.05 eV on a centre and 1 point on a share nine times in ten, but another choice of orbitals often changes a share by 10 to 60% of itself, and typically moves a centre by 0.1 eV, or by 0.3 for an early metal's d and 0.7 for a metal's p."}, "notes": ["Our DFT code projects the states on free atoms' orbitals, made orthogonal by Löwdin's method, and our own script averages over energy, so counts and shares are approximate.", "A shell's centre is the mean energy of the middle 80% of its filled states, over all its element's atoms, and its marks are the means around their 10% and 90% points. Its count includes its share of the bonds, so a formally empty shell has one too.", "Energies are from the valence-band top, and states are counted down to −12 eV. A shell may have gaps between its marks, so its centre is a mean and needn't be a level. Weight in a distant band can pull a mark far out, and the centre too.", "The shares of the highest filled and the lowest empty state are means over any states that are degenerate with them. Those within 0.3 eV can differ, since a flatter band nearby can outweigh that state.", "The rest of the states lies in shells that aren't named, such as most elements' outer s, or in no orbital, as between the atoms. Most metals' empty p shells aren't projected on, so their neighbours' counts and shares take in part of that weight.", "The remaining notes are on the crystal's structure and ground state.", "r²SCAN binds monovalent Cu in oxides too weakly against divalent Cu and the metal, by about 0.1 eV for each Cu atom in our test against measurement. So it makes Cu₂O unstable against CuO and Cu, though the real one is stable.", "Without a U, the gap in r²SCAN+rVV10 of a compound with moments on an open d shell can be several times too narrow.", "r²SCAN+rVV10 can choose the wrong magnetic order, or give one to a crystal that really has none."], "caution": "Some of these results are doubtful; see the notes after them.", "values": {"filled_shells": {"N 2p": {"electrons_per_atom": 3.4, "centre_eV": -5.17, "lower_mark_eV": -10.2, "upper_mark_eV": -1.2}, "H 1s": {"electrons_per_atom": 0.6, "centre_eV": -6.1, "lower_mark_eV": -10.0, "upper_mark_eV": -3.4}, "Cu 3d": {"electrons_per_atom": 9.3, "centre_eV": -1.89, "lower_mark_eV": -4.3, "upper_mark_eV": -0.6}, "C 2p": {"electrons_per_atom": 2.6, "centre_eV": -5.33, "lower_mark_eV": -9.8, "upper_mark_eV": -1.5}, "O 2p": {"electrons_per_atom": 4.8, "centre_eV": -3.72, "lower_mark_eV": -7.6, "upper_mark_eV": -1.0}}, "shares_within_0.3_eV_of_the_valence_band_top_percent": {"Cu 3d": 37, "O 2p": 37, "N 2p": 10, "C 2p": 10, "H 1s": 1, "the rest": 5}, "shares_within_0.3_eV_of_the_conduction_band_bottom_percent": {"Cu 3d": 61, "O 2p": 21, "N 2p": 6, "C 2p": 4, "H 1s": 1, "the rest": 7}, "shares_of_the_highest_filled_state_percent": {"O 2p": 41, "Cu 3d": 31, "N 2p": 10, "C 2p": 10, "H 1s": 1, "the rest": 7}, "shares_of_the_lowest_empty_state_percent": {"Cu 3d": 62, "O 2p": 21, "N 2p": 6, "C 2p": 3, "H 1s": 1, "the rest": 7}, "other_spins_edge_below_the_valence_band_top_eV": 0.09, "other_spins_edge_above_the_conduction_band_bottom_eV": 1.14, "top_and_bottom_have_opposite_spins": true}, "structure": {"cell": {"a": 7.268, "b": 10.643, "c": 10.581, "alpha": 96.75, "beta": 103.03, "gamma": 109.28}, "sites": [["N", "2i", 0.0029, 0.1167, 0.451], ["N", "2i", 0.4658, 0.5395, 0.711], ["H", "2i", 0.0473, 0.0537, 0.6915], ["H", "2i", 0.0366, 0.3646, 0.2613], ["H", "2i", 0.0443, 0.956, 0.1054], ["H", "2i", 0.0665, 0.5019, 0.8752], ["H", "2i", 0.1963, 0.0762, 0.3465], ["H", "2i", 0.194, 0.867, 0.4385], ["H", "2i", 0.2392, 0.9954, 0.8202], ["H", "2i", 0.2506, 0.584, 0.5793], ["H", "2i", 0.2882, 0.0175, 0.5666], ["H", "2i", 0.3004, 0.6065, 0.9272], ["H", "2i", 0.3002, 0.492, 0.162], ["H", "2i", 0.3063, 0.1809, 0.1139], ["H", "2i", 0.3324, 0.7944, 0.8372], ["H", "2i", 0.5028, 0.2817, 0.5299], ["Cu", "2i", 0.2619, 0.4047, 0.7733], ["C", "2i", 0.0772, 0.0218, 0.3881], ["C", "2i", 0.0914, 0.2527, 0.4734], ["C", "2i", 0.0962, 0.7249, 0.1423], ["C", "2i", 0.1559, 0.9465, 0.4881], ["C", "2i", 0.1918, 0.3709, 0.2982], ["C", "2i", 0.2026, 0.9686, 0.1221], ["C", "2i", 0.2493, 0.3129, 0.4043], ["C", "2i", 0.2546, 0.855, 0.1373], ["C", "2i", 0.3382, 0.4431, 0.2428], ["C", "2i", 0.3487, 0.0941, 0.1292], ["C", "2i", 0.3961, 0.0055, 0.8341], ["C", "2i", 0.4105, 0.6, 0.6126], ["C", "2i", 0.4484, 0.8924, 0.8449], ["C", "2i", 0.4514, 0.325, 0.4474], ["C", "2i", 0.4569, 0.8666, 0.1543], ["C", "2i", 0.4722, 0.2514, 0.8443], ["O", "2i", 0.0419, 0.3317, 0.5419], ["O", "2i", 0.0551, 0.2637, 0.8223], ["O", "2i", 0.1237, 0.6162, 0.1152], ["O", "2i", 0.1875, 0.5534, 0.8458], ["O", "2i", 0.376, 0.2626, 0.7319], ["O", "2i", 0.4933, 0.326, 0.9507]], "relaxed_in": "r²SCAN+rVV10", "starting_structure": "a measured one from the Crystallography Open Database"}, "ground_state": {"method": "r²SCAN+rVV10", "program": "our DFT code", "energy_above_hull_meV_per_atom": 212, "magnetic_order": "ferromagnetic", "kind_of_order_is_decided_in_this_method": false}, "notes_on_the_results": {"notes": ["What a shell has below the lowest energy that is counted, as in the 2s bands of N, O and F, is left out, so its count can be short. That limit may run through a band here, so the marks and centres of N 2p and H 1s may depend on it.", "The remaining notes are on the crystal's structure and ground state.", "The magnetic order is undecided, since the lowest states are too close to rank with confidence."]}, "run_times": {"this_property": ["Our DFT code, r²SCAN+rVV10 single point with density of states (78 atoms, 36 k-points, 324-point k-mesh for the density of states, spin-polarised): 9.1 min on 16 vCPUs (AMD EPYC)."]}}